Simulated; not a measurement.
{"formula": "Sr2Ir4Ge3As", "space_group": "P-4m2", "property": "relaxed structure and formation energy", "method": {"name": "r²SCAN", "program": "our DFT code", "known_error": "On alloys and other crystals with few anions or none in our tests, it missed measured formation enthalpies by 0.05 eV per atom and volumes by 1.5% on average. Its competing phases and elements may have used any of our builds. Put on one zero, their energies agreed within 0.13 meV per atom in nine of ten, but about one magnetic run in fifty ended in another state."}, "notes": ["A learned potential took the relaxation's first steps, and DFT finished it. No distortion of lower symmetry was looked for, except any that an order of spins or orbitals brings, so the crystal may be unstable against one.", "The values with spin–orbit coupling rest on a further run, with no atom moved. All the others leave it out. In our tests on six compounds, our DFT code and VASP differed by 0.01 eV per atom on average in the coupling's effect on the formation energy.", "The hull is built from a list of measured and predicted phases of these elements, in the same method. Most of those were relaxed by a learned potential and then loosely by DFT, which in a few left the potential's cell as it was.", "In our tests the cohesive energies of 22 transition metals missed by 0.4 eV per atom on average, and a compound carries its elements' errors in proportion.", "The states at the Fermi level are averaged over about 0.1 eV.", "A label such as Ir1 counts that element's sites, in the structure's order.", "Our list of phases has no other structure of this formula, so none was compared."], "structure": {"cell": {"a": 4.326, "c": 10.052}, "sites": [["Sr", "2g", 0, 0.5, 0.253], ["Ir", "1a", 0, 0, 0], ["Ir", "1b", 0.5, 0.5, 0], ["Ir", "2g", 0, 0.5, 0.6213], ["Ge", "1c", 0.5, 0.5, 0.5], ["Ge", "2g", 0, 0.5, 0.8725], ["As", "1d", 0, 0, 0.5]], "relaxed_in": "r²SCAN", "before_relaxation": {"source": "a calculated one from the Alexandria database", "space_group": "P-4m2", "cell": {"a": 4.353, "c": 10.176}, "sites": [["Sr", "2g", 0, 0.5, 0.2535], ["Ir", "1a", 0, 0, 0], ["Ir", "1b", 0.5, 0.5, 0], ["Ir", "2g", 0, 0.5, 0.6223], ["Ge", "1c", 0.5, 0.5, 0.5], ["Ge", "2g", 0, 0.5, 0.8718], ["As", "1d", 0, 0, 0.5]]}}, "values": {"formation_energy_eV_per_atom": -0.666, "energy_above_hull_meV_per_atom": 57, "cohesive_energy_eV_per_atom": 5.32, "band_gap_eV": 0.0, "states_at_fermi_level_per_eV_per_atom": 0.43, "unenhanced_sommerfeld_coefficient_mJ_per_K2_per_mol_of_atoms": 1.02, "density_g_per_cm3": 10.92, "volume_Å3_per_atom": 18.81, "magnetic_order": "none", "formation_energy_with_spin_orbit_eV_per_atom": -0.65, "band_gap_with_spin_orbit_eV": 0.0, "states_at_fermi_level_with_spin_orbit_per_eV_per_atom": 0.39, "dimensions_of_bonding": 3, "is_polar": false, "nearest_neighbours_Å": {"Ir–As": 2.48, "Ir–Ge": 2.48, "Sr–Ge": 3.29}, "neighbours": {"Sr": "6 Ge (2 at 3.29 and 4 at 3.31 Å), 2 As at 3.29 Å and 8 Ir (4 at 3.31 and 4 at 3.34 Å) [1 more Ge at 3.83 Å]", "Ir1 and Ir2": "4 Ge at 2.51 Å, 4 Ir at 3.06 Å and 4 Sr at 3.34 Å", "Ir3": "3 Ge (2 at 2.48 and 1 at 2.53 Å), 2 As at 2.48 Å and 4 Sr at 3.31 Å", "Ge1": "4 Ir at 2.48 Å, 4 As at 3.06 Å and 4 Sr at 3.29 Å", "Ge2": "5 Ir (4 at 2.51 and 1 at 2.53 Å) and 4 Sr at 3.31 Å [1 more Sr at 3.83 Å]", "As": "4 Ir at 2.48 Å, 4 Ge at 3.06 Å and 4 Sr at 3.29 Å"}, "shortest_distances_of_other_pairs_Å": {"Ge–Ge": 3.99}, "lowest_mixture_of_other_formulas": [{"formula": "SrIr2Ge2", "space_group": "I4/mmm", "share_of_atoms": 0.75, "formation_energy_eV_per_atom": -0.721, "structure_is_from": "the Materials Project"}, {"formula": "SrIr2As2", "space_group": "P3_221", "share_of_atoms": 0.25, "formation_energy_eV_per_atom": -0.725, "structure_is_by_analogy": true}], "energy_above_that_mixture_meV_per_atom": 57}, "notes_on_the_results": {"notes": ["Through its 4 As, Ge1 shares edges with 4 Ge, and corners with 4 Ge (Ge–As–Ge 180°). That count leaves out Sr and Ir.", "The formation energy is relative to fcc Sr (ferromagnetic in r²SCAN, unlike the real metal; the moments lower that metal by about 8 meV per Sr atom), fcc Ir, diamond Ge and black As (not its usual form).", "No lower state came from starting with parallel or opposed spins."]}, "run_times": {"relaxation_and_ground_state": ["The learned potential PET-MAD, first guess at the structure, which DFT may not use (10 atoms): 16 s on 4 vCPUs (AMD EPYC).", "Our DFT code, r²SCAN single point, 8 runs (10 atoms): from 10 s (196 k-points, light settings) to 33 s (192 k-points, spin-polarised, light settings) on 4 vCPUs (AMD EPYC), summing to 2.6 min.", "Our DFT code, r²SCAN single point, 4 runs (20 atoms, spin-polarised, light settings): from 17 s (98 k-points) to 33 s (96 k-points) on 16 vCPUs (AMD EPYC), summing to 90 s.", "Our DFT code, r²SCAN relaxation (10 atoms, 196 k-points, 5 steps): 21 s on 4 vCPUs (AMD EPYC).", "Our DFT code, r²SCAN single point with band energies (10 atoms, 256 k-points, bands at 126 k-points): 15 s on 16 vCPUs (AMD EPYC).", "Our DFT code, r²SCAN single point with density of states (10 atoms, 147 k-points, 1,176-point k-mesh for the density of states): 32 s on 4 vCPUs (AMD EPYC).", "Our DFT code, r²SCAN+SOC single point with density of states (10 atoms, 147 k-points, 1,176-point k-mesh for the density of states): 43 s on 16 vCPUs (AMD EPYC).", "Together these used 54 vCPU-minutes."]}}